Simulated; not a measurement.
{"formula": "V6Mo5Pd", "space_group": "Immm", "property": "orbital make-up of the electronic states", "method": {"name": "r²SCAN, with Löwdin's projections of the states", "program": "our DFT code", "known_error": "In our tests on 61 crystals, our DFT code and VASP agreed within 0.05 eV on a centre and 1 point on a share nine times in ten, but another choice of orbitals often changes a share by 10 to 60% of itself, and typically moves a centre by 0.1 eV, or by 0.3 for an early metal's d and 0.7 for a metal's p."}, "notes": ["Our DFT code projects the states on free atoms' orbitals, made orthogonal by Löwdin's method, and our own script averages over energy, so counts and shares are approximate.", "A shell's centre is the mean energy of the middle 80% of its filled states, over all its element's atoms, and its marks are the means around their 10% and 90% points. Its count includes its share of the bonds, so a formally empty shell has one too.", "Energies are from the Fermi level, and states are counted down to −12 eV, or −17 for V 3d and Mo 4d. A shell may have gaps between its marks, so its centre is a mean and needn't be a level. Weight in a distant band can pull a mark far out, and the centre too.", "Densities of states are of both spins, and are converged to about 5%, except beside narrow peaks and in dips. Those at the Fermi level are averaged over about 0.1 eV, so beside a steep edge they take in its tail.", "The rest of the states lies in shells that aren't named, such as most elements' outer s, or in no orbital, as between the atoms. Most metals' empty p shells aren't projected on, so their neighbours' counts and shares take in part of that weight."], "values": {"filled_shells": {"V 3d": {"electrons_per_atom": 3.8, "centre_eV": -1.87, "lower_mark_eV": -3.9, "upper_mark_eV": -0.5}, "Mo 4d": {"electrons_per_atom": 5.4, "centre_eV": -2.32, "lower_mark_eV": -4.1, "upper_mark_eV": -0.8}, "Pd 4d": {"electrons_per_atom": 9.1, "centre_eV": -4.29, "lower_mark_eV": -5.0, "upper_mark_eV": -2.3}}, "states_at_the_fermi_level_per_eV_per_atom": 0.52, "mean_states_per_eV_per_atom_in_ranges_from_the_fermi_level": {"−1.5 to 0 eV": 1.14, "−0.3 to 0 eV": 0.62, "0 to 0.3 eV": 0.58, "0 to 1.5 eV": 0.85}, "shares_at_the_fermi_level_percent": {"V 3d": 49, "Mo 4d": 31, "Pd 4d": 4, "the rest": 16}, "states_at_the_fermi_level_per_eV_per_atom_of_its_element": {"V 3d": 0.5, "Mo 4d": 0.38, "Pd 4d": 0.26}}, "structure": {"cell": {"a": 4.32, "b": 6.099, "c": 12.964}, "sites": [["V", "4g", 0, 0.2387, 0], ["V", "8l", 0, 0.2549, 0.3301], ["Mo", "2b", 0, 0.5, 0.5], ["Mo", "4i", 0, 0, 0.1677], ["Mo", "4j", 0.5, 0, 0.3377], ["Pd", "2c", 0.5, 0.5, 0]], "relaxed_in": "r²SCAN", "starting_structure": "a calculated one from the Alexandria database"}, "ground_state": {"method": "r²SCAN", "program": "our DFT code", "energy_above_hull_meV_per_atom": 2, "magnetic_order": "none"}, "notes_on_the_results": {"notes": ["Within 1.5 eV of the Fermi level the density of states, per eV and atom and averaged over about 0.1 eV, is highest (1.54) at −0.85 eV. Within 1.5 eV of the Fermi level it is lowest (0.49) at +0.05 eV."]}, "run_times": {"this_property": ["Our DFT code, r²SCAN single point with density of states (12 atoms, 9×9×9 k-mesh, 16×16×16 k-mesh for the density of states): 68 s on 16 vCPUs (AMD EPYC)."]}}